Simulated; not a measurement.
{"formula": "Ca2ZnSbN", "space_group": "P4/mmm", "property": "relaxed structure and formation energy", "method": {"name": "r²SCAN", "program": "dft", "known_error": "On compounds other than oxides and halides in our tests, it missed measured formation enthalpies by 0.06 eV per atom and volumes by 1.6% on average. Its competing phases and elements may have used one too. Put on one zero, their energies agreed within 0.13 meV per atom in nine of ten, but about one magnetic run in fifty ended in another state."}, "notes": ["A learned potential took the relaxation's first steps, and DFT finished it. No distortion of lower symmetry was looked for, except any that an order of spins or orbitals brings, so the crystal may be unstable against one.", "The values with spin–orbit coupling rest on a further run, with no atom moved. All the others leave it out.", "The hull is built from a list of measured and predicted phases of these elements, in the same method. Most of those were relaxed by a learned potential and then loosely by DFT, which in a few left the potential's cell as it was.", "The states at the Fermi level are averaged over about 0.1 eV.", "The formation energy is relative to fcc Ca, hcp Zn, rhombohedral Sb and N₂ molecules.", "Our list of phases has no other structure of this formula, so none was compared."], "values": {"formation_energy_eV_per_atom": -0.886, "energy_above_hull_meV_per_atom": 49, "cohesive_energy_eV_per_atom": 3.48, "band_gap_eV": 0.0, "states_at_fermi_level_per_eV_per_atom": 0.09, "unenhanced_sommerfeld_coefficient_mJ_per_K2_per_mol_of_atoms": 0.2, "density_g_per_cm3": 4.66, "volume_Å3_per_atom": 20.04, "magnetic_order": "none", "formation_energy_with_spin_orbit_eV_per_atom": -0.887, "band_gap_with_spin_orbit_eV": 0.0, "states_at_fermi_level_with_spin_orbit_per_eV_per_atom": 0.09, "dimensions_of_bonding": 3, "is_polar": false, "nearest_neighbours_Å": {"Zn–N": 2.01, "Ca–N": 2.5, "Ca–Sb": 3.2}, "neighbours": {"Ca": "2 N at 2.50 Å (180° apart), 4 Zn at 3.20 Å and 4 Sb at 3.20 Å", "Zn": "2 N at 2.01 Å (180° apart) and 8 Ca at 3.20 Å", "Sb": "8 Ca at 3.20 Å", "N": "2 Zn at 2.01 Å (180° apart) and 4 Ca at 2.50 Å [NZn₂Ca₄ octahedron]"}, "shortest_distances_of_other_pairs_Å": {"Ca–Ca": 3.53, "Zn–Sb": 3.53}, "lowest_mixture_of_other_formulas": [{"formula": "Ca3SbN", "space_group": "Pm-3m", "share_of_atoms": 0.333, "formation_energy_eV_per_atom": -1.299, "structure_is_from": "the Materials Project"}, {"formula": "CaZn2N2", "space_group": "P-3m1", "share_of_atoms": 0.333, "formation_energy_eV_per_atom": -0.546, "structure_is_from": "the Materials Project"}, {"formula": "Ca2ZnSb2", "space_group": "Pnma", "share_of_atoms": 0.333, "formation_energy_eV_per_atom": -0.962, "structure_is_by_analogy": true}], "energy_above_that_mixture_meV_per_atom": 49}, "structure": {"cell": {"a": 4.991, "c": 4.022}, "sites": [["Ca", "2e", 0, 0.5, 0.5], ["Zn", "1a", 0, 0, 0], ["Sb", "1c", 0.5, 0.5, 0], ["N", "1b", 0, 0, 0.5]], "relaxed_in": "r²SCAN", "before_relaxation": {"source": "a calculated one from the Alexandria database", "space_group": "P4/mmm", "cell": {"a": 5.025, "c": 4.066}, "sites": [["Ca", "2e", 0, 0.5, 0.5], ["Zn", "1a", 0, 0, 0], ["Sb", "1c", 0.5, 0.5, 0], ["N", "1b", 0, 0, 0.5]]}}, "notes_on_the_results": {"notes": ["No moments survive from a start with parallel spins.", "Its electrons could fill whole bands, but these overlap the next by at least 0.80 eV."]}, "run_times": {"relaxation_and_ground_state": ["The learned potential PET-MAD, first guess at the structure, which DFT may not use (5 atoms): 12 s on 4 vCPUs (Intel Xeon).", "r²SCAN single point, 4 runs (5 atoms): from 8 s (300 k-points, spin-polarised, light settings) to 13 s (96 k-points, spin-polarised) on 4 vCPUs (AMD EPYC), summing to 42 s.", "r²SCAN relaxation (5 atoms, 360 k-points, 5 steps): 14 s on 4 vCPUs (AMD EPYC).", "r²SCAN single point with band energies, 3 runs (5 atoms, 432 k-points): from 7 s (bands at 15 k-points) to 17 s (bands at 201 k-points) on 4 vCPUs (AMD EPYC), summing to 32 s.", "r²SCAN single point with band energies (5 atoms, 432 k-points, bands at 668 k-points): 9 s on 16 vCPUs (AMD EPYC).", "r²SCAN single point with density of states (5 atoms, 224 k-points, 1,792-point k-mesh for the density of states): 11 s on 4 vCPUs (AMD EPYC).", "r²SCAN+SOC single point with density of states (5 atoms, 224 k-points, 1,792-point k-mesh for the density of states): 21 s on 16 vCPUs (AMD EPYC).", "Together these used 15 vCPU-minutes."]}}